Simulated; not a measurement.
{"series": "dissociative adsorption, as the site's atoms change (reaction: B₂H₆(g) → BH₃* + BH₃(g); crystal: Si₀.₅Ge₀.₅; face: (001)-2×1; cover of the other sites: H; site: the two atoms of one dimer; strain: that of growth on Si)", "what_changes": "the site's atoms", "about": "These values are gathered from the members' own records, and the series may have further members that aren't given here. A pair of members is compared in the methods that have both. The methods disagree on it if two put it in opposite orders, each by more than any stated margin, and it's otherwise too close to tell if one is within that margin. Signs are counted likewise. A percentage is null where the mean size is within the margin. Agreement between methods doesn't show that they're right.", "quantities": [{"quantity": "the largest rise on the whole way from the reactants to the products, any desorption included, in eV", "methods_and_checks": [{"for": ["at the two atoms of one dimer (bare Ge and bare Ge)", "at the two atoms of one dimer (bare Si and bare Si)"], "about": "Plane-wave PAW DFT on slabs in the DFT code, with no zero-point terms. A learned potential proposed the structures, r²SCAN+rVV10 converged them, and any other method is a single point on those. This sort of step missed our check against measurements. Against 3 measured activation energies of hydrides' and HCl's sticking on Si(001) and Ge(001), with zero-point terms added and the lowest of our mechanisms for each, r²SCAN+rVV10 was off by 0.33 eV on average (98% of their mean size), and too low in each. On the same structures the error was 0.26 eV (77%) in HSE06-D3(BJ), 0.21 eV (62%) in rev-vdW-DF2, 0.19 eV (57%) in RPBE. An apparent activation energy of sticking is only a rough measure of the saddle's energy from the gas. RPBE has no dispersion term, so can put a state that dispersion binds, as it does a large adsorbed molecule, far too high. The methods' agreement is therefore also counted without it."}, {"for": ["at the two atoms of one dimer (bare Si and bare Ge)"], "about": "Plane-wave PAW DFT on slabs in the DFT code, with no zero-point terms. A learned potential proposed the structures, r²SCAN+rVV10 converged them, and any other method is a single point on those. This sort of step missed our check against measurements. Against 3 measured activation energies of hydrides' and HCl's sticking on Si(001) and Ge(001), with zero-point terms added and the lowest of our mechanisms for each, r²SCAN+rVV10 was off by 0.33 eV on average (98% of their mean size), and too low in each. On the same structures the error was 0.26 eV (77%) in HSE06-D3(BJ), 0.21 eV (62%) in rev-vdW-DF2, 0.19 eV (57%) in RPBE. An apparent activation energy of sticking is only a rough measure of the saddle's energy from the gas. RPBE has no dispersion term, so can put a state that dispersion binds, as it does a large adsorbed molecule, far too high. The methods' agreement is therefore also counted without it. A value “on a cluster” is a hybrid's on the slab, corrected to the named method on a cluster that is cut from it, and so isn't independent of that hybrid's."}], "members": [{"member": "at the two atoms of one dimer (bare Ge and bare Ge)", "note": "Its own record says why its value may be off, so it's left out here."}, {"member": "at the two atoms of one dimer (bare Si and bare Ge)", "r²SCAN+rVV10": 0.59, "HSE06-D3(BJ)": 0.66, "rev-vdW-DF2": 0.7, "RPBE": 0.63, "ωB97M-V on a cluster": 0.53}, {"member": "at the two atoms of one dimer (bare Si and bare Si)", "r²SCAN+rVV10": 0.59, "HSE06-D3(BJ)": 0.64, "rev-vdW-DF2": 0.56, "RPBE": 0.33, "ωB97M-V": 0.44}], "agreement": {"margin": 0.03, "all methods but RPBE and ωB97M-V on a cluster": {"on_each_member's_sign": {"agree": 2, "disagree": 0}, "on_each_pair's_order": {"agree": 0, "disagree": 0, "too_close_to_tell": 1}}, "all methods": {"on_each_member's_sign": {"agree": 2, "disagree": 0}, "on_each_pair's_order": {"agree": 0, "disagree": 0, "too_close_to_tell": 1}}, "HSE06-D3(BJ) against r²SCAN+rVV10": {"on_each_member's_sign": {"agree": 2, "disagree": 0}, "on_each_pair's_order": {"agree": 0, "disagree": 0, "too_close_to_tell": 1}, "mean_difference": 0.06, "mean_absolute_difference_as_percent_of_the_mean_size": 10.2, "mean_absolute_difference_in_changes_between_members_as_percent_of_their_mean_size": null}, "rev-vdW-DF2 against r²SCAN+rVV10": {"on_each_member's_sign": {"agree": 2, "disagree": 0}, "on_each_pair's_order": {"agree": 0, "disagree": 0, "too_close_to_tell": 1}, "mean_difference": 0.04, "mean_absolute_difference_as_percent_of_the_mean_size": 11.9, "mean_absolute_difference_in_changes_between_members_as_percent_of_their_mean_size": null}, "RPBE against r²SCAN+rVV10": {"on_each_member's_sign": {"agree": 2, "disagree": 0}, "on_each_pair's_order": {"agree": 0, "disagree": 0, "too_close_to_tell": 1}, "mean_difference": -0.11, "mean_absolute_difference_as_percent_of_the_mean_size": 25.4, "mean_absolute_difference_in_changes_between_members_as_percent_of_their_mean_size": null}}}, {"quantity": "the adsorption energy, in eV", "methods_and_checks": [{"for": ["at the two atoms of one dimer (bare Ge and bare Ge)", "at the two atoms of one dimer (bare Si and bare Si)"], "about": "Plane-wave PAW DFT on slabs in the DFT code, with no zero-point terms. A learned potential proposed the structures, r²SCAN+rVV10 converged them, and any other method is a single point on those. This sort of step missed our check against measurements. Against 3 measured activation energies of hydrides' and HCl's sticking on Si(001) and Ge(001), with zero-point terms added and the lowest of our mechanisms for each, r²SCAN+rVV10 was off by 0.33 eV on average (98% of their mean size), and too low in each. On the same structures the error was 0.26 eV (77%) in HSE06-D3(BJ), 0.21 eV (62%) in rev-vdW-DF2, 0.19 eV (57%) in RPBE. An apparent activation energy of sticking is only a rough measure of the saddle's energy from the gas. RPBE has no dispersion term, so can put a state that dispersion binds, as it does a large adsorbed molecule, far too high. The methods' agreement is therefore also counted without it."}, {"for": ["at the two atoms of one dimer (bare Si and bare Ge)"], "about": "Plane-wave PAW DFT on slabs in the DFT code, with no zero-point terms. A learned potential proposed the structures, r²SCAN+rVV10 converged them, and any other method is a single point on those. This sort of step missed our check against measurements. Against 3 measured activation energies of hydrides' and HCl's sticking on Si(001) and Ge(001), with zero-point terms added and the lowest of our mechanisms for each, r²SCAN+rVV10 was off by 0.33 eV on average (98% of their mean size), and too low in each. On the same structures the error was 0.26 eV (77%) in HSE06-D3(BJ), 0.21 eV (62%) in rev-vdW-DF2, 0.19 eV (57%) in RPBE. An apparent activation energy of sticking is only a rough measure of the saddle's energy from the gas. RPBE has no dispersion term, so can put a state that dispersion binds, as it does a large adsorbed molecule, far too high. The methods' agreement is therefore also counted without it. A value “on a cluster” is a hybrid's on the slab, corrected to the named method on a cluster that is cut from it, and so isn't independent of that hybrid's."}], "members": [{"member": "at the two atoms of one dimer (bare Ge and bare Ge)", "note": "Its own record lists a doubt. ", "r²SCAN+rVV10": -0.28, "HSE06-D3(BJ)": -0.38, "rev-vdW-DF2": -0.28, "RPBE": 0.17}, {"member": "at the two atoms of one dimer (bare Si and bare Ge)", "r²SCAN+rVV10": -0.32, "HSE06-D3(BJ)": -0.39, "rev-vdW-DF2": -0.28, "RPBE": 0.12, "ωB97M-V on a cluster": -0.35}, {"member": "at the two atoms of one dimer (bare Si and bare Si)", "r²SCAN+rVV10": -0.28, "HSE06-D3(BJ)": -0.36, "rev-vdW-DF2": -0.25, "RPBE": 0.13, "ωB97M-V": -0.34}], "agreement": {"margin": 0.03, "all methods but RPBE and ωB97M-V on a cluster": {"on_each_member's_sign": {"agree": 3, "disagree": 0}, "on_each_pair's_order": {"agree": 0, "disagree": 0, "too_close_to_tell": 3}}, "all methods": {"on_each_member's_sign": {"agree": 0, "disagree": 3}, "on_each_pair's_order": {"agree": 0, "disagree": 0, "too_close_to_tell": 3}}, "HSE06-D3(BJ) against r²SCAN+rVV10": {"on_each_member's_sign": {"agree": 3, "disagree": 0}, "on_each_pair's_order": {"agree": 0, "disagree": 0, "too_close_to_tell": 3}, "mean_difference": -0.0833, "mean_absolute_difference_as_percent_of_the_mean_size": 28.4, "mean_absolute_difference_in_changes_between_members_as_percent_of_their_mean_size": null}, "rev-vdW-DF2 against r²SCAN+rVV10": {"on_each_member's_sign": {"agree": 3, "disagree": 0}, "on_each_pair's_order": {"agree": 0, "disagree": 0, "too_close_to_tell": 3}, "mean_difference": 0.0233, "mean_absolute_difference_as_percent_of_the_mean_size": 8.0, "mean_absolute_difference_in_changes_between_members_as_percent_of_their_mean_size": null}, "RPBE against r²SCAN+rVV10": {"on_each_member's_sign": {"agree": 0, "disagree": 3}, "on_each_pair's_order": {"agree": 1, "disagree": 0, "too_close_to_tell": 2}, "mean_difference": 0.433, "mean_absolute_difference_as_percent_of_the_mean_size": 147.7, "mean_absolute_difference_in_changes_between_members_as_percent_of_their_mean_size": null}}}, {"quantity": "the reaction energy, in eV", "methods_and_checks": [{"for": ["at the two atoms of one dimer (bare Ge and bare Ge)", "at the two atoms of one dimer (bare Si and bare Si)"], "about": "Plane-wave PAW DFT on slabs in the DFT code, with no zero-point terms. A learned potential proposed the structures, r²SCAN+rVV10 converged them, and any other method is a single point on those. This sort of step missed our check against measurements. Against 3 measured activation energies of hydrides' and HCl's sticking on Si(001) and Ge(001), with zero-point terms added and the lowest of our mechanisms for each, r²SCAN+rVV10 was off by 0.33 eV on average (98% of their mean size), and too low in each. On the same structures the error was 0.26 eV (77%) in HSE06-D3(BJ), 0.21 eV (62%) in rev-vdW-DF2, 0.19 eV (57%) in RPBE. An apparent activation energy of sticking is only a rough measure of the saddle's energy from the gas. RPBE has no dispersion term, so can put a state that dispersion binds, as it does a large adsorbed molecule, far too high. The methods' agreement is therefore also counted without it."}, {"for": ["at the two atoms of one dimer (bare Si and bare Ge)"], "about": "Plane-wave PAW DFT on slabs in the DFT code, with no zero-point terms. A learned potential proposed the structures, r²SCAN+rVV10 converged them, and any other method is a single point on those. This sort of step missed our check against measurements. Against 3 measured activation energies of hydrides' and HCl's sticking on Si(001) and Ge(001), with zero-point terms added and the lowest of our mechanisms for each, r²SCAN+rVV10 was off by 0.33 eV on average (98% of their mean size), and too low in each. On the same structures the error was 0.26 eV (77%) in HSE06-D3(BJ), 0.21 eV (62%) in rev-vdW-DF2, 0.19 eV (57%) in RPBE. An apparent activation energy of sticking is only a rough measure of the saddle's energy from the gas. RPBE has no dispersion term, so can put a state that dispersion binds, as it does a large adsorbed molecule, far too high. The methods' agreement is therefore also counted without it. A value “on a cluster” is a hybrid's on the slab, corrected to the named method on a cluster that is cut from it, and so isn't independent of that hybrid's."}], "members": [{"member": "at the two atoms of one dimer (bare Ge and bare Ge)", "note": "Its own record lists a doubt. ", "r²SCAN+rVV10": 0.6, "HSE06-D3(BJ)": 0.64, "rev-vdW-DF2": 0.8, "RPBE": 1.02}, {"member": "at the two atoms of one dimer (bare Si and bare Ge)", "r²SCAN+rVV10": 0.22, "HSE06-D3(BJ)": 0.27, "rev-vdW-DF2": 0.42, "RPBE": 0.63, "ωB97M-V on a cluster": 0.18}, {"member": "at the two atoms of one dimer (bare Si and bare Si)", "r²SCAN+rVV10": -0.08, "HSE06-D3(BJ)": -0.02, "rev-vdW-DF2": 0.09, "RPBE": 0.29, "ωB97M-V": -0.2}], "agreement": {"margin": 0.03, "all methods but RPBE and ωB97M-V on a cluster": {"on_each_member's_sign": {"agree": 2, "disagree": 1}, "on_each_pair's_order": {"agree": 3, "disagree": 0}}, "all methods": {"on_each_member's_sign": {"agree": 2, "disagree": 1}, "on_each_pair's_order": {"agree": 3, "disagree": 0}}, "HSE06-D3(BJ) against r²SCAN+rVV10": {"on_each_member's_sign": {"agree": 2, "disagree": 0, "too_close_to_tell": 1}, "on_each_pair's_order": {"agree": 3, "disagree": 0}, "mean_difference": 0.05, "mean_absolute_difference_as_percent_of_the_mean_size": 16.7, "mean_absolute_difference_in_changes_between_members_as_percent_of_their_mean_size": 2.9}, "rev-vdW-DF2 against r²SCAN+rVV10": {"on_each_member's_sign": {"agree": 2, "disagree": 1}, "on_each_pair's_order": {"agree": 3, "disagree": 0}, "mean_difference": 0.19, "mean_absolute_difference_as_percent_of_the_mean_size": 63.3, "mean_absolute_difference_in_changes_between_members_as_percent_of_their_mean_size": 4.4}, "RPBE against r²SCAN+rVV10": {"on_each_member's_sign": {"agree": 2, "disagree": 1}, "on_each_pair's_order": {"agree": 3, "disagree": 0}, "mean_difference": 0.4, "mean_absolute_difference_as_percent_of_the_mean_size": 133.3, "mean_absolute_difference_in_changes_between_members_as_percent_of_their_mean_size": 7.4}}}]}